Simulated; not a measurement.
{"formula": "Li5ReO6", "space_group": "C2/m", "property": "point defect", "of": {"defect": "O vacancy", "site": ["O", "4i", 0.2717, 0, 0.7266]}, "method": {"name": "r²SCAN supercell at one k-point, searched from several starting structures in PBEsol, corrected for its size, and set against HSE06's band edges", "program": "VASP 6.6.1, with our DFT code for the band edges and the permittivity, and pydefect 0.10.1 for the correction", "known_error": "Seven anion vacancies' levels were 0.6 eV from measured ones on average; formation energies were 0.5 eV off for Schottky and Frenkel pairs, nearly all in halides, and a like calculation of neutral oxygen vacancies was 0.8 eV off."}, "notes": ["The band edges are HSE06's, by our DFT code, 3.6 eV apart. Aligned by the mean electrostatic potential, HSE06's valence-band top lies 0.75 eV below r²SCAN's, and its conduction-band bottom 0.28 eV above r²SCAN's, whose gap is 2.57 eV with the supercell's settings. These values leave out spin–orbit coupling, which narrows the ground state's gap by 0.08 eV. Unless it is said below, a deep level stays put while those edges move, so its depth changes by that edge's shift.", "The remaining notes are on the crystal's structure and ground state.", "The gap in r²SCAN is typically 20 to 30% too narrow, by our tests."], "caution": "Some of these results are doubtful; see the notes after them.", "structure": {"cell": {"a": 5.029, "b": 8.676, "c": 4.997, "beta": 110.03}, "sites": [["Li", "2a", 0, 0, 0], ["Li", "4g", 0, 0.3233, 0], ["Li", "4h", 0, 0.1663, 0.5], ["Re", "2d", 0, 0.5, 0.5], ["O", "4i", 0.2717, 0, 0.7266], ["O", "8j", 0.2304, 0.3468, 0.734]], "relaxed_in": "r²SCAN", "starting_structure": "a measured one from the Crystallography Open Database"}, "values": {"stable_charges": null, "transition_levels": null, "formation_energy_with_fermi_level_at_valence_band_top_eV": null, "formation_energy_with_fermi_level_in_mid_gap_eV": null}, "ground_state": {"method": "r²SCAN", "program": "our DFT code", "energy_above_hull_meV_per_atom": 0, "magnetic_order": "none"}, "notes_on_the_results": {"notes": ["Charges from +2 to 0 were calculated, in a supercell of 96 atoms whose images lie 10.0 Å apart. There, at one mean-value k-point, away from Γ, VASP relaxed six defect structures with PBEsol, and then, with r²SCAN, the best at each charge that the defect held. A relaxation stops, often at its first step in the second functional, once it is predicted to gain under 4 meV more in the first or 8 meV in the second, and that gain is counted. One that runs out of steps may have up to 50 meV left. The size correction (after Kumagai and Oba) uses a static permittivity of 18 to 25 by axis. Of two sites it is on the one that is lowest at a charge of +2, by 0.33 eV in PBEsol. Its other charges were started only there, and on another site its levels may differ.", "The defect's levels aren't settled, since at a charge of 0 a run didn't finish or didn't settle.", "The study goes on without counting those runs of the defect, so none of the numbers below is settled. That leaves no calculated state at a charge of 0, though one there may be stable. It may lie far lower, so any formation energy below may be far too high, and any charge beyond those that were calculated is a guess. As the Fermi level rises through the gap, the defect's charge goes from +2 to +1, then 0. (+2/+1) lies 2.13 eV above the valence-band top and 1.47 eV below the conduction-band bottom: its electron traps itself on a single Re (one with 5 O neighbours). That comes from the closed shell's own orbital, counted from the band edge, which avoids the self-interaction that spreads such a carrier. This level moves with that edge, so HSE06's shift is no part of its depth. (+1/0) isn't settled: at a charge of 0, a state that holds its electron may be missing. It isn't known whether the defect can turn negative.", "At a charge of +2, its nearest Re (at first 1.87 Å away) moves about 0.3 Å outwards, and its 5 nearest Li (at first 2.04 to 2.24 Å away) move about 0.25 Å outwards. At a charge of +1 the defect has the trapped electron. 62% of its orbital is on one Re, with 31% in all on four O nearby. The Re's 5 bonds to O, of 1.76 to 1.84 Å, change by between −0.01 and +0.06 Å.", "Formation energy, not settled: −1.61 eV with the Fermi level in mid-gap (−5.21 eV at the valence-band top and 0.46 eV or less at the conduction-band bottom), under the conditions of growth that favour the defect most, with a chemical potential, counted from the element at 0 K, of −3.11 eV for O, in equilibrium with elemental Re and solid Li₂O from the Materials Project. Under the conditions that favour it least, it costs 2.01 eV more. Where the energy is below zero, the defect would form until it had moved the Fermi level.", "At a charge of +1 the defect can capture a hole from the valence-band top, which frees 2.13 eV. Its luminescence isn't settled, since its levels aren't, so these numbers are only for information. The atoms then move, by 1.2 amu^½ Å in mass-weighted distance, and give 0.85 eV to phonons, so the emission peaks at 1.28 eV. Of that relaxation, 0.36 eV is the correction for the cell's size, mostly for the ions' polarisation beyond it. The motion and its forces are only those within the cell. By the forces that set off that motion, the phonons' mean energy is 84 meV, and so the Huang–Rhys factor is 10. That makes the band 0.63 eV wide at half its height in the cold, and 0.65 eV at 300 K. The two states' parabolas cross 0.48 eV up, which is the classical barrier to capture without light. Any error in HSE06's gap passes into these energies."]}, "run_times": {"this_property": ["Our DFT code, r²SCAN single point (12 atoms, 100 k-points): 5 s on 4 vCPUs (AMD EPYC).", "Our DFT code, HSE06 single point with band energies (12 atoms, 100 k-points, bands at 6 k-points): 57 s on 16 vCPUs (Intel Xeon).", "Our DFT code, r²SCAN single point with band energies (12 atoms, 6×6×6 k-mesh, bands at 4 k-points): 5 s on 4 vCPUs (AMD EPYC).", "Our DFT code, r²SCAN DFPT Γ-point phonons, permittivity and Born charges with their ground state (12 atoms, 135 k-points, further k-points of its own for the field's response): 17 s on 16 vCPUs (AMD EPYC).", "pydefect, finite-size charge corrections, 10 runs: 2 to 3 s each on 4 vCPUs (AMD EPYC), summing to 21 s.", "Its runs, timed or not, include those on the perfect crystal, and any on an element, but not those behind its hull of competing phases."]}}